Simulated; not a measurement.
{"formula": "K2LiCdBr5", "space_group": "Cmc2_1", "property": "band gap", "method": {"name": "HSE06, without phonons or spin–orbit coupling, but for the values that name the coupling", "program": "dft"}, "notes": ["The change that spin–orbit coupling makes to the gap is from HSE06 made self-consistent with it.", "Coordinates of k are in the reciprocal axes of the conventional cell."], "values": {"band_gap_eV": 4.2, "gap_type": "direct", "valence_top_at": "Γ", "conduction_bottom_at": "Γ", "least_direct_gap_eV": 4.2, "band_gap_with_spin_orbit_eV": 4.06, "least_direct_gap_with_spin_orbit_eV": 4.06}, "structure": {"cell": {"a": 4.238, "b": 18.524, "c": 13.367}, "sites": [["K", "4a", 0, 0.1068, 0], ["K", "4a", 0, 0.1284, 0.3716], ["Li", "4a", 0, 0.4412, 0.2432], ["Cd", "4a", 0, 0.2092, 0.6616], ["Br", "4a", 0, 0.0607, 0.6429], ["Br", "4a", 0, 0.2842, 0.0214], ["Br", "4a", 0, 0.3062, 0.3052], ["Br", "4a", 0, 0.3534, 0.6812], ["Br", "4a", 0, 0.5018, 0.4036]], "relaxed_in": "r²SCAN+rVV10", "starting_structure": "a calculated one from the Alexandria database"}, "ground_state": {"method": "r²SCAN+rVV10", "program": "dft", "energy_above_hull_meV_per_atom": 9, "band_gap_eV": 3.5, "magnetic_order": "none"}, "notes_on_the_results": {"notes": ["The valence bands are as high at the zone-boundary point k = (0, 1, 0), to within 0.01 eV."], "on_the_method": {"known_error": "In our tests on ten ionic halides to which it gave 4 to 6 eV, HSE06 was 1.1 to 2.6 eV narrower than the measured band gap."}}, "run_times": {"this_property": ["HSE06 single point with band energies (18 atoms, 10 k-points, bands at 5 k-points): 22 s on 16 vCPUs (AMD EPYC).", "r²SCAN+SOC single point with band energies (18 atoms, 20 k-points, with a search for the band edges over many further k-points): 40 s on 16 vCPUs (Intel Xeon).", "HSE06+SOC single point with band energies (18 atoms, 10 k-points, bands at 1 k-point): 54 s on 32 vCPUs (Intel Xeon).", "r²SCAN single point, 2 runs (18 atoms): 19 s (20 k-points) and 27 s (80 k-points) on 4 vCPUs.", "r²SCAN single point with band energies (18 atoms, 20 k-points, bands at 54 k-points): 22 s on 16 vCPUs (Intel Xeon).", "r²SCAN single point with band energies (18 atoms, 20 k-points, bands at 10 k-points): 19 s on 4 vCPUs (AMD EPYC).", "Together these used 56 vCPU-minutes."]}}